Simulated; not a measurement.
{"formula": "Pd8Se", "space_group": "I4/mmm", "property": "plasma frequency and Fermi velocity", "method": {"name": "r²SCAN", "program": "The DFT code and BoltzTraP2 26.3.1", "known_error": "In our tests on 28 metals, its plasma frequencies missed the measured ones by 13% in the median and were mostly too high, most of all in the magnets Fe and FeSn, at 1.7 and 2.6 times the measured."}, "notes": ["BoltzTraP2 interpolated the bands from 357 irreducible k-points. The sums over the Fermi surface are at 300 K, without spin–orbit coupling. The plasma frequency is Drude's, unscreened. All electrons are taken to have one mean free path λ, which isn't calculated. Correlations that make electrons heavier are left out."], "values": {"plasma_frequency_eV": 3.84, "rms_fermi_velocity_1e5_m_per_s": 2.53, "resistivity_times_mean_free_path_1e-16_ohm_m2": 9.55, "lowest_plasma_frequency_eV": 3.66, "highest_plasma_frequency_eV": 4.18, "resistivity_times_mean_free_path_along_best_axis_1e-16_ohm_m2": 7.94, "resistivity_times_mean_free_path_along_worst_axis_1e-16_ohm_m2": 10.6}, "structure": {"cell": {"a": 8.33, "c": 3.933}, "sites": [["Pd", "8h", 0.3324, 0.3324, 0], ["Pd", "8i", 0.3336, 0, 0], ["Se", "2a", 0, 0, 0]], "relaxed_in": "r²SCAN", "starting_structure": "a calculated one from the Alexandria database"}, "ground_state": {"method": "r²SCAN", "program": "dft", "energy_above_hull_meV_per_atom": 75, "magnetic_order": "none"}, "notes_on_the_results": {"notes": ["The plasma frequency is 3.66 eV in the ab plane and 4.18 along c, with a root mean square of 3.84. On their own k-mesh, these sums have 1.34 states per eV and atom at the Fermi level.", "The resistivity times λ is 10.6 × 10⁻¹⁶ Ω m² in the ab plane and 7.94 along c, with a harmonic mean of 9.55."]}, "run_times": {"this_property": ["r²SCAN single point with band energies (9 atoms, 320 k-points, bands at 78 k-points): 20 s on 4 vCPUs (AMD EPYC).", "r²SCAN single point with band energies, 4 runs (9 atoms, 320 k-points): from 10 s (bands at 159 k-points) to 14 s (bands at 357 k-points) on 16 vCPUs (AMD EPYC), summing to 49 s.", "BoltzTraP2, band interpolation and Boltzmann transport, 3 runs (9 atoms, 8 bands): from 4 s (78 irreducible k-points) to 5 s (357 irreducible k-points) on 4 vCPUs (AMD EPYC), summing to 13 s.", "Together these used 15 vCPU-minutes."]}}